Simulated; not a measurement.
{"formula": "CaPt6B3", "space_group": "Cm", "property": "relaxed structure and formation energy", "method": {"name": "r²SCAN", "program": "our DFT code", "known_error": "On alloys and other crystals with few anions or none in our tests, it missed measured formation enthalpies by 0.05 eV per atom and volumes by 1.5% on average. Its competing phases and elements may have used any of our builds. Put on one zero, their energies agreed within 0.13 meV per atom in nine of ten, but about one magnetic run in fifty ended in another state."}, "notes": ["A learned potential took the relaxation's first steps, and DFT finished it. No distortion of lower symmetry was looked for, except any that an order of spins or orbitals brings, so the crystal may be unstable against one.", "The values with spin–orbit coupling rest on a further run, with no atom moved. All the others leave it out. In our tests on six compounds, our DFT code and VASP differed by 0.01 eV per atom on average in the coupling's effect on the formation energy.", "The hull is built from a list of measured and predicted phases of these elements, in the same method. Most of those were relaxed by a learned potential and then loosely by DFT, which in a few left the potential's cell as it was.", "In our tests the cohesive energies of 22 transition metals missed by 0.4 eV per atom on average, and a compound carries its elements' errors in proportion.", "The states at the Fermi level are averaged over about 0.1 eV.", "A label such as Pt1 counts that element's sites, in the structure's order.", "The formation energy is relative to fcc Ca, fcc Pt and α-rhombohedral B.", "Our list of phases has no other structure of this formula, so none was compared."], "values": {"formation_energy_eV_per_atom": -0.482, "energy_above_hull_meV_per_atom": 100, "cohesive_energy_eV_per_atom": 5.96, "band_gap_eV": 0.0, "states_at_fermi_level_per_eV_per_atom": 0.29, "unenhanced_sommerfeld_coefficient_mJ_per_K2_per_mol_of_atoms": 0.69, "density_g_per_cm3": 14.49, "volume_Å3_per_atom": 14.24, "magnetic_order": "none", "formation_energy_with_spin_orbit_eV_per_atom": -0.446, "band_gap_with_spin_orbit_eV": 0.0, "states_at_fermi_level_with_spin_orbit_per_eV_per_atom": 0.29, "dimensions_of_bonding": 3, "is_polar": true, "nearest_neighbours_Å": {"Pt–B": 2.13, "Ca–B": 2.74}, "neighbours": {"Ca": "8 B (1 at 2.74 and 7 at 3.08 to 3.46 Å) and 12 Pt at 2.78 to 3.47 Å", "Pt1": "3 B (1 at 2.16 and 2 at 2.28 Å), 6 Pt (1 at 2.72, 2 at 2.79 and 3 at 2.81 Å) and 2 Ca at 2.83 and 2.94 Å", "Pt2": "3 B (2 at 2.14 and 1 at 2.15 Å), 6 Pt at 2.72 to 3.08 Å and 2 Ca at 3.11 and 3.45 Å", "Pt3": "2 B at 2.17 and 2.18 Å (96° apart), 6 Pt at 2.66 to 2.84 Å and 2 Ca at 2.78 and 2.87 Å", "Pt4": "3 B (1 at 2.13, 1 at 2.17 and 1 at 2.20 Å), 6 Pt at 2.66 to 3.12 Å and 1 Ca at 3.09 Å", "B1": "4 Pt (2 at 2.13, 1 at 2.15 and 1 at 2.16 Å) and 2 Ca at 2.74 and 3.08 Å", "B2": "6 Pt at 2.14 to 2.28 Å [distorted BPt₆ trigonal prism]"}, "lowest_mixture_of_other_formulas": [{"formula": "Ca2Pt12B5", "space_group": "Pmm2", "share_of_atoms": 0.877, "formation_energy_eV_per_atom": -0.612, "structure_is_from": "our own calculations"}, {"formula": "Pt2B", "space_group": "Pnnm", "share_of_atoms": 0.069, "formation_energy_eV_per_atom": -0.285, "structure_is_by_analogy": true}, {"formula": "CaB6", "space_group": "Pm-3m", "share_of_atoms": 0.054, "formation_energy_eV_per_atom": -0.477, "structure_is_from": "the Materials Project"}], "energy_above_that_mixture_meV_per_atom": 100}, "structure": {"cell": {"a": 5.673, "b": 9.642, "c": 5.497, "beta": 108.68}, "sites": [["Ca", "2a", 0, 0, 0], ["Pt", "2a", 0.4591, 0, 0.8991], ["Pt", "2a", 0.5161, 0, 0.4263], ["Pt", "4b", 0.2302, 0.2536, 0.9199], ["Pt", "4b", 0.4575, 0.3169, 0.4446], ["B", "2a", 0.1785, 0, 0.526], ["B", "4b", 0.0663, 0.3292, 0.2002]], "relaxed_in": "r²SCAN", "before_relaxation": {"source": "a calculated one from the Alexandria database", "space_group": "Cm", "cell": {"a": 5.709, "b": 9.713, "c": 5.537, "beta": 108.64}, "sites": [["Ca", "2a", 0, 0, 0], ["Pt", "2a", 0.4584, 0, 0.8975], ["Pt", "2a", 0.5161, 0, 0.4248], ["Pt", "4b", 0.2295, 0.2539, 0.9175], ["Pt", "4b", 0.4556, 0.3167, 0.4425], ["B", "2a", 0.1773, 0, 0.5249], ["B", "4b", 0.0644, 0.3288, 0.1967]]}}, "notes_on_the_results": {"notes": ["No lower state came from starting with parallel spins."]}, "run_times": {"relaxation_and_ground_state": ["The learned potential PET-MAD, first guess at the structure, which DFT may not use (10 atoms): 11 s on 4 vCPUs (AMD EPYC).", "Our DFT code, r²SCAN single point, 2 runs (10 atoms): 20 s (240 k-points, light settings) and 29 s (80 k-points, spin-polarised) on 4 vCPUs (Intel Xeon).", "Our DFT code, r²SCAN single point, 3 runs (10 atoms): from 6 s (240 k-points, spin-polarised, light settings) to 25 s (600 k-points) on 16 vCPUs, summing to 41 s.", "Our DFT code, r²SCAN relaxation (10 atoms, 288 k-points, 7 steps): 15 s on 16 vCPUs (AMD EPYC).", "Our DFT code, r²SCAN single point with band energies (10 atoms, 288 k-points, bands at 452 k-points): 48 s on 16 vCPUs (Intel Xeon).", "Our DFT code, r²SCAN single point with density of states (10 atoms, 135 k-points, 1,080-point k-mesh for the density of states): 17 s on 16 vCPUs (Intel Xeon).", "Our DFT code, r²SCAN+SOC single point with density of states (10 atoms, 135 k-points, 1,080-point k-mesh for the density of states): 93 s on 16 vCPUs (Intel Xeon).", "Together these used 61 vCPU-minutes."]}}